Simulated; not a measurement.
{"formula": "CoB2S4O16", "space_group": "P2_1/c", "property": "Bader charges", "method": {"name": "r²SCAN+U (U = 2.3 eV on Co), with Bader's analysis of the density", "program": "our DFT code", "known_error": "In our tests on over 100 crystals, our DFT code's and VASP's mean charges of an element differed by 0.01 e in the median, and by about 0.3 e at most, in perchlorates, where our DFT code's match a calculation with all the electrons."}, "notes": ["Sites are numbered by element in the order of the structure's list, and are given only where an element's atoms differ by 0.05 e or more.", "A Bader charge is not an oxidation state: in a salt it's usually smaller, and in an alloy it also counts how the atoms share the space.", "Our own script averages the atoms' charges, and gives any maximum of the density on a bond between two like atoms of a non-metal or metalloid to those atoms.", "The remaining notes are on the crystal's structure and ground state.", "In our tests on oxides, the gap in r²SCAN with a U missed measured ones by 0.5 eV on average, and was about as often too wide as too narrow.", "r²SCAN+U can choose the wrong magnetic order, or give one to a crystal that really has none."], "structure": {"cell": {"a": 7.896, "b": 8.138, "c": 9.624, "beta": 118.71}, "sites": [["Co", "2a", 0, 0, 0], ["B", "4e", 0.2813, 0.0518, 0.6297], ["S", "4e", 0.0025, 0.6241, 0.1659], ["S", "4e", 0.4463, 0.15, 0.1669], ["O", "4e", -0.0001, 0.1351, 0.1865], ["O", "4e", 0.0618, 0.73, 0.6165], ["O", "4e", 0.1283, 0.0209, 0.6745], ["O", "4e", 0.2011, 0.0726, 0.4569], ["O", "4e", 0.2888, 0.034, 0.0866], ["O", "4e", 0.3701, 0.2017, 0.7184], ["O", "4e", 0.4179, 0.5818, 0.1671], ["O", "4e", 0.452, 0.6953, 0.4151]], "relaxed_in": "r²SCAN+U (U = 2.3 eV on Co)", "starting_structure": "a calculated one from the Open Quantum Materials Database"}, "values": {"mean_charges_e": {"Co": 1.58, "B": 2.46, "S": 4.1, "O": -1.43}, "charges_of_unlike_sites_e": {"O1": -1.4, "O2": -1.4, "O3": -1.48, "O4": -1.47, "O5": -1.4, "O6": -1.48, "O7": -1.47, "O8": -1.35}, "mean_basin_volumes_Å3": {"Co": 9.2, "B": 1.1, "S": 3.5, "O": 15.1}}, "ground_state": {"method": "r²SCAN+U", "program": "our DFT code", "energy_above_hull_meV_per_atom": 0, "magnetic_order": "antiferromagnetic"}, "run_times": {"this_property": ["Our DFT code, r²SCAN+U single point with Bader charges (46 atoms, 72 k-points, spin-polarised): 2.1 min on 16 vCPUs (AMD EPYC)."]}}